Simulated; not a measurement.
{"property": "core-level binding energies and their shifts (XPS)", "surface": "bare Cu₂O(111)", "species": "Ru(EtCp)2 (bis(ethylcyclopentadienyl)ruthenium), adsorbed whole. 2 of its C are each bonded to 1 Cu of the surface.", "structure_from": "r²SCAN+rVV10 in our DFT code relaxed it, after a search with a learned potential. It's the lowest structure found in which the adsorbate stays whole, and its reactions, which may lead lower, weren't searched for. In that functional it lies at -1.66 eV from the clean slab and the free adsorbate.", "series": ["Core levels after adsorption of compounds of Ru on bare Cu₂O(111), changing the ligands", "Core levels after adsorption of Ru(EtCp)2 on bare oxides, changing the oxide"], "slab": "The slab was cut from the bulk crystal, with 4 trilayers, of which the lowest 2 are held. Its back is bare and relaxed. Here its cell has 32 O, 64 Cu, Ru, 14 C and 18 H in all, on 1.24 nm², which makes 0.81 of the added species per nm². This is the stoichiometric face, whose singly bonded Cu have sunk sideways, 1.6 Å from their sites, and move easily. A face without them may be more stable, and wasn't tried. The clean face is metastable, as a rearranged form of a slab of 96 atoms lies about 0.1 eV lower in r²SCAN+rVV10.", "definition": "A binding energy is the energy that takes one electron out of that atom's core shell, with the other electrons relaxed and the nuclei held, as in the main line of an X-ray photoelectron spectrum (XPS). It counts from the clean face's vacuum level, with the substrate's own lines held where they are on the clean face, as spectra are aligned in practice. A measured spectrum counts from the sample's Fermi level, and so lies several eV lower, so it's the distances between the lines here, the substrate's included, that compare with one. A shift is this line less the other, so that a positive one is a higher binding energy. Its initial-state part is the change in the depth of the shell's Kohn–Sham level without a hole, and its final-state part is the rest, which is negative where the hole is better screened. Satellites, multiplets and vibrations are left out.", "method": "Plane-wave PAW DFT in VASP 6.6.1, in r²SCAN, HSE06 and PBEsol, all on that one structure, with a cutoff of 450 eV, real-space projectors, Gaussian smearing of 0.05 eV, the Γ point, and the Coulomb kernel cut off across the vacuum. The PAW files are O, Cu, Ru, C and H. Each energy is the difference of two self-consistent total energies, with and without the hole (ΔSCF). The hole is spherical and has no spin, and the rest of the core is frozen. The runs have no spin. The electron leaves the slab. Our own classical correction turns the thin slab, with a hole in every cell, into a thick solid with one hole. It treats the hole as a charge in a layered dielectric (after Komsa and Pasquarello, Phys. Rev. Lett. 110, 095505, 2013), whose permittivity is the slab's own answer to a field in r²SCAN. With a hole the bands' fillings are held, with few or no empty bands, so VASP's warnings of too few bands and of their order are expected. The energy is minimised until a step gains under 3 meV, or for at most 16 steps (twice, if those still gain over 30), in PBEsol from the ground state's orbitals, and then in each other functional from the last one's. That aims at the state which grows out of the ground state, though where the hole pulls an empty level down, electrons can drift into it. Charges are Bader's, from critic2, and count the hole's own. They're only a rough guide to a shift, since a hole makes its atom's basin swell, and the border between two atoms of one element moves easily. So a species' gain of Bader electrons overstates what the hole draws from the slab, most of all where its atom is bonded to the surface. A bond here is a distance within about 0.4 Å of the sum of two covalent radii.", "scale": "The calculation gives only differences, so each functional is made to match one measured line of each element, which no shift depends on: Ru 3d5/2 at 280 eV from the Fermi level in ruthenium (as given by the X-Ray Data Booklet), with HSE06 made to match r²SCAN on RuCp2 gas instead; C 1s at 290.84 eV in CH4 gas (as given by Wang and Chong, 2025); Cu 2p3/2 at 932.7 eV from the Fermi level in copper (as given by the X-Ray Data Booklet), with HSE06 made to match r²SCAN on Cu(hfac)(vtms) gas instead; O 1s at 539.9 eV in H2O gas (as given by Ozaki et al., 2016). ", "known_errors": "Our lab check was on OH, water and small molecules on oxides, half of them on TiO₂. r²SCAN missed 14 measured shifts between two lines of one element in one sample by 0.30 eV on average, or 11% of their mean size (HSE06 by 0.31 eV and PBEsol by 0.29 eV), and by 1.1 at most, and had the right sign in 14 of the 14 of 0.2 eV or more. It missed 4 distances between lines of unlike elements by 0.34 eV on average, or 0.16% (HSE06 by 0.26 eV and PBEsol by 0.53 eV), and by 0.5 at most. That met our own marks. It had no case like this one, with such a species on this sort of substrate, so these values' errors may be larger. A transition metal's own line in a compound is less sure: r²SCAN missed 6 measured shifts of Ti, Cr, Fe and Co between gases by 0.45 eV on average, or 18% (HSE06 by 0.30 eV). The scale of Ru and Cu is set in a metallic crystal, and carries over to other materials less well. On such scales r²SCAN's binding energies of gases were off from measurements by -0.1 to +0.1 eV for Sn, -1.2 to -0.3 eV for Ti, -1.1 to -0.3 eV for Cr, +0.3 to +0.4 eV for Fe and +0.2 to +0.9 eV for Co (at most 0.3%), and no other element was tested. A distance between such a line and another element's has that error too, and shifts between like compounds should be surer. On the molecules by which we chose the PAW files, r²SCAN's shifts differed on average from those of all-electron PySCF, whose whole core relaxes, by 0.34 eV for Ru (5%; 3 molecules; 0.07 eV in the final-state part alone), 0.05 eV for C (1%; 10 molecules; 0.03 eV in the final-state part alone), 0.09 eV for Cu (16%; 3 molecules; 0.10 eV in the final-state part alone) and 0.03 eV for O (2%; 8 molecules; 0.05 eV in the final-state part alone). In tests on a few insulators and semiconductors, a line moved by 0.03 eV on average and 0.16 at most with the holes twice as far apart, at the same coverage (21 holes, in PBEsol); by 0.03 eV on average and 0.10 at most with a thicker slab (9 holes, in PBEsol); by 0.01 eV on average and 0.08 at most with a finer k-mesh (15 holes, in PBEsol); by 0.03 eV on average and 0.13 at most with a cutoff of 600 eV and exact projectors (9 holes, in r²SCAN). Between our thin slabs of one compound, the distance of the substrate's own lines from each other varies by up to about 0.4 eV (0.7 in SrTiO₃). No shift of a surface species from a free molecule was checked against measurements, and such a one also has the error of the face's vacuum level. The lines are for this coverage, and include the field of the species in the other cells. In three PBEsol tests outside metals, a quarter of the coverage moved a line by 0.14 to 0.37 eV, or 14 to 27% of the species' change to the vacuum level. A line also depends on its structure: bonds 0.02 Å shorter moved one molecule's Hf 4f by 0.22 eV.", "substrate": {"about": "Its own lines are of a hole on one atom near the clean slab's middle, which is only 4 Å under its outermost atoms, moved by their initial-state shifts to the mean of that element's atoms there.", "binding_energy_eV": {"Cu 2p3/2": {"r²SCAN": 937.39, "HSE06": 937.46, "PBEsol": 937.4}, "O 1s": {"r²SCAN": 535.73, "HSE06": 535.67, "PBEsol": 536.01}}, "standard_deviation_of_those_atoms'_levels_in_r²SCAN_eV": {"Cu": 0.1, "O": 0.0}, "electronic_permittivity_in_the_slab's_middle_in_r²SCAN": 9.9, "change_of_the_vacuum_level_from_the_clean_face's_in_r²SCAN_eV": -1.12}, "lines": [{"line": "Ru 3d5/2", "atom": "Ru1", "which_is": "Ru in Ru(EtCp)2, bonded to 10 C", "atoms_like_it_with_itself": 1, "bond_lengths_ang": {"C": "2.16 to 2.20"}, "height_over_the_clean_face's_outermost_heavy_atom_ang": 3.6, "doubt": "Its energy was slow to settle, probably as electrons drifted into a level that the hole pulls down. So every functional's value may include some or all of that transfer, and a measured line may be split, or lie higher. ", "binding_energy_eV": {"r²SCAN": 285.6, "HSE06": 285.72, "PBEsol": 285.47}, "shifts": [{"from": "free Ru(EtCp)2's Ru bonded to 10 C", "eV": {"r²SCAN": 0.12, "HSE06": 0.23, "PBEsol": 0.05}, "initial-state_part_in_r²SCAN_eV": 1.46, "final-state_part_in_r²SCAN_eV": -1.34}], "in_r²SCAN": {"bader_charge_without_and_with_the_hole_e": [0.6, 0.36], "species'_gain_of_bader_electrons_with_the_hole": 0.24, "correction_for_the_hole's_images_already_included_eV": 3.02}}, {"line": "C 1s", "atom": "C2", "which_is": "C in Ru(EtCp)2, bonded to H, 2 C and Ru, and to Cu of the surface", "atoms_like_it_with_itself": 2, "bond_lengths_ang": {"H": [1.08], "C": [1.45, 1.48], "Ru": [2.17], "surface Cu": [2.12]}, "height_over_the_clean_face's_outermost_heavy_atom_ang": 1.5, "binding_energy_eV": {"r²SCAN": 290.16, "HSE06": 290.33, "PBEsol": 290.24}, "shifts": [{"from": "free Ru(EtCp)2's C bonded to H, 2 C and Ru (the one at 289.77 eV in r²SCAN, 1.43, 1.43 and 2.18 Å from its heavy neighbours)", "eV": {"r²SCAN": 0.39, "HSE06": 0.48, "PBEsol": 0.34}, "initial-state_part_in_r²SCAN_eV": 1.83, "final-state_part_in_r²SCAN_eV": -1.44}], "in_r²SCAN": {"bader_charge_without_and_with_the_hole_e": [-0.3, -1.24], "species'_gain_of_bader_electrons_with_the_hole": 0.23, "correction_for_the_hole's_images_already_included_eV": 2.9}}, {"line": "C 1s", "atom": "C3", "which_is": "C in Ru(EtCp)2, bonded to H, 2 C and Ru", "atoms_like_it_with_itself": 6, "bond_lengths_ang": {"H": [1.08], "C": [1.42, 1.43], "Ru": [2.2]}, "height_over_the_clean_face's_outermost_heavy_atom_ang": 2.6, "binding_energy_eV": {"r²SCAN": 289.99, "HSE06": 290.15, "PBEsol": 290.04}, "shifts": [{"from": "free Ru(EtCp)2's C bonded to H, 2 C and Ru (the one at 289.76 eV in r²SCAN, 1.43, 1.43 and 2.18 Å from its heavy neighbours)", "eV": {"r²SCAN": 0.24, "HSE06": 0.31, "PBEsol": 0.15}, "initial-state_part_in_r²SCAN_eV": 1.45, "final-state_part_in_r²SCAN_eV": -1.21}], "in_r²SCAN": {"bader_charge_without_and_with_the_hole_e": [-0.1, -1.21], "species'_gain_of_bader_electrons_with_the_hole": 0.17, "range_of_the_like_atoms'_initial-state_shifts_from_this_one_eV": [-0.07, 0.15], "correction_for_the_hole's_images_already_included_eV": 2.99}}, {"line": "C 1s", "atom": "C4", "which_is": "C in Ru(EtCp)2, bonded to 3 C and Ru", "atoms_like_it_with_itself": 2, "bond_lengths_ang": {"C": [1.43, 1.43, 1.5], "Ru": [2.18]}, "height_over_the_clean_face's_outermost_heavy_atom_ang": 4.5, "doubt": "Its energy was slow to settle, probably as electrons drifted into a level that the hole pulls down. So every functional's value may include some or all of that transfer, and a measured line may be split, or lie higher. ", "binding_energy_eV": {"r²SCAN": 290.22, "HSE06": 290.39, "PBEsol": 290.32}, "shifts": [{"from": "free Ru(EtCp)2's C bonded to 3 C and Ru", "eV": {"r²SCAN": 0.27, "HSE06": 0.33, "PBEsol": 0.2}, "initial-state_part_in_r²SCAN_eV": 1.39, "final-state_part_in_r²SCAN_eV": -1.12}], "in_r²SCAN": {"bader_charge_without_and_with_the_hole_e": [-0.06, -1.18], "species'_gain_of_bader_electrons_with_the_hole": 0.19, "range_of_the_like_atoms'_initial-state_shifts_from_this_one_eV": [0.0, 0.14], "correction_for_the_hole's_images_already_included_eV": 3.1}}, {"line": "C 1s", "atom": "C5", "which_is": "C in Ru(EtCp)2, bonded to 3 H and C", "atoms_like_it_with_itself": 2, "bond_lengths_ang": {"H": [1.09, 1.09, 1.09], "C": [1.52]}, "height_over_the_clean_face's_outermost_heavy_atom_ang": 2.4, "binding_energy_eV": {"r²SCAN": 289.96, "HSE06": 290.05, "PBEsol": 289.88}, "shifts": [{"from": "free Ru(EtCp)2's C bonded to 3 H and C", "eV": {"r²SCAN": -0.32, "HSE06": -0.24, "PBEsol": -0.41}, "initial-state_part_in_r²SCAN_eV": 1.05, "final-state_part_in_r²SCAN_eV": -1.37}], "in_r²SCAN": {"bader_charge_without_and_with_the_hole_e": [-0.01, -1.09], "species'_gain_of_bader_electrons_with_the_hole": 0.11, "correction_for_the_hole's_images_already_included_eV": 2.91}}, {"line": "C 1s", "atom": "C6", "which_is": "C in Ru(EtCp)2, bonded to 2 H and 2 C", "atoms_like_it_with_itself": 2, "bond_lengths_ang": {"H": [1.09, 1.1], "C": [1.5, 1.52]}, "height_over_the_clean_face's_outermost_heavy_atom_ang": 2.4, "binding_energy_eV": {"r²SCAN": 290.26, "HSE06": 290.38, "PBEsol": 290.21}, "shifts": [{"from": "free Ru(EtCp)2's C bonded to 2 H and 2 C", "eV": {"r²SCAN": -0.17, "HSE06": -0.09, "PBEsol": -0.27}, "initial-state_part_in_r²SCAN_eV": 1.18, "final-state_part_in_r²SCAN_eV": -1.35}], "in_r²SCAN": {"bader_charge_without_and_with_the_hole_e": [0.08, -1.06], "species'_gain_of_bader_electrons_with_the_hole": 0.14, "correction_for_the_hole's_images_already_included_eV": 2.92}}, {"line": "Cu 2p3/2", "atom": "Cu7", "which_is": "surface Cu bonded to O, and to 2 C of the species", "atoms_like_it_with_itself": 1, "bond_lengths_ang": {"O": [1.88], "species C": [2.11, 2.12]}, "height_over_the_clean_face's_outermost_heavy_atom_ang": -0.4, "binding_energy_eV": {"r²SCAN": 937.91, "HSE06": 938.0, "PBEsol": 937.88}, "shifts": [{"from": "the substrate's own line", "eV": {"r²SCAN": 0.51, "HSE06": 0.54, "PBEsol": 0.49}, "initial-state_part_in_r²SCAN_eV": 0.0, "final-state_part_in_r²SCAN_eV": 0.51}], "in_r²SCAN": {"bader_charge_without_and_with_the_hole_e": [0.54, 1.08], "correction_for_the_hole's_images_already_included_eV": 2.63}}], "agreement_of_the_functionals": {"shifts_whose_sign_they_agree_on": 5, "shifts_whose_sign_they_disagree_on": 0, "other_shifts_within_0.1_eV_of_zero_in_one_or_more": 2, "their_mean_span": "0.14 eV, or 50% of the shifts' mean size"}, "clean_face's_top_atoms'_binding_energies_in_r²SCAN_eV": ["Cu bonded to 2 O, 0.7 Å deep: 937.66", "Cu bonded to O, 1.2 Å deep: 937.54"], "structure": {"about": "In Å, with z along the outward normal. The atoms with lines are numbered, and the rest of the species and the slab's nearest atoms follow.", "cell_ang": [[11.965, 0.0, 0.0], [-5.982, 10.362, 0.0], [0.0, 0.0, 25.0]], "atoms": ["Ru1 0.00 0.00 0.00", "C2 -0.35 -0.68 -2.03", "C3 1.68 -1.05 -0.96", "C4 -1.90 0.57 0.91", "C5 -1.38 -3.43 -1.15", "C6 0.11 -3.11 -1.14", "Cu7 0.26 -0.17 -4.00", "C 0.44 -1.67 -1.33", "C 0.42 0.59 -2.04", "C 1.67 0.32 -1.37", "H 2.50 -1.55 -0.47", "H 0.60 -3.69 -1.94", "H 0.57 -3.45 -0.21", "H -1.90 -2.89 -0.35", "H -1.54 -4.50 -1.01", "H -1.84 -3.15 -2.10", "H -1.40 -0.79 -2.28", "H 0.06 1.57 -2.31", "H 2.46 1.04 -1.22", "C -0.96 1.64 1.06", "C -3.21 0.62 0.20", "C -3.28 1.62 -0.96", "C -1.36 -0.56 1.60", "C -0.10 -0.20 2.16", "C 0.15 1.17 1.83", "H -1.05 2.63 0.65", "H -3.45 -0.38 -0.17", "H -3.99 0.87 0.93", "H -2.52 1.39 -1.71", "H -3.12 2.64 -0.62", "H -4.25 1.58 -1.44", "H -1.84 -1.53 1.68", "H 0.55 -0.84 2.74", "H 1.02 1.74 2.11", "O 0.34 0.17 -5.84", "O 0.43 3.25 -3.67", "O -3.00 -1.32 -3.77", "Cu -1.56 -2.20 -4.46", "Cu -0.05 -5.02 -4.15", "Cu -1.18 2.80 -4.39", "Cu 1.66 -2.61 -4.22", "Cu 1.90 2.40 -4.25", "O -0.03 -3.24 -4.64", "Cu -2.99 0.37 -4.39", "Cu -1.19 -0.56 -6.63", "O 3.07 -8.16 -4.63", "Cu 1.79 -0.67 -6.63", "Cu 1.51 -7.29 -4.19", "Cu 3.38 -0.39 -4.20", "O 3.23 -2.06 -3.52", "Cu 0.36 1.87 -6.61", "Cu 2.35 -4.97 -4.51", "O -0.02 -6.68 -3.44", "Cu -4.33 -2.40 -4.29", "O 3.41 1.41 -4.64"]}, "run_times": ["the ground state of a slab in VASP, in PBEsol and then r²SCAN and then HSE06, with its answer to a field (129 atoms): 4,238 s on 16 vCPUs (Intel Xeon).", "a core hole of a slab in VASP, in PBEsol and then r²SCAN and then HSE06, 7 runs (129 atoms): 1,694 to 3,056 s each on 16 vCPUs (AMD EPYC, Intel Xeon)."]}